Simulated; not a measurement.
{"formula": "Sb", "space_group": "R-3m", "property": "relaxed structure and ground state", "method": {"name": "r²SCAN", "program": "VASP 6.6.1", "in_general": "The crystal is relaxed with density functional theory in VASP, a plane-wave PAW code, using r²SCAN, a meta-GGA functional, with spin. DFT starts from a learned potential's guess (PET-MAD or PET-OMat) where that lies near the starting structure, and from the starting structure too where the guess goes far. A few collinear magnetic orders are tried wherever a moment survives, and the relaxation keeps the starting symmetry unless such an order lowers it. All this is at 0 K, for perfectly ordered crystals, without zero-point energy, spin–orbit coupling, a Hubbard U or long-range dispersion forces. VASP gives the energies, forces and stresses, and our own optimiser moves the atoms and the cell, with the stress corrected for the finite cutoff."}, "values": {"volume_Å3_per_atom": 31.63, "density_g_per_cm3": 6.39, "formation_energy_eV_per_atom": -0.001, "cohesive_energy_eV_per_atom": 2.53, "band_gap_eV": 0.0, "magnetic_order": "none"}, "structure": {"cell": {"a": 4.343, "c": 11.617}, "sites": [["Sb", "6c", 0, 0, 0.2314]], "relaxed_in": "r²SCAN", "starting_structure": "a measured one from the Crystallography Open Database", "before_relaxation": {"space_group": "R-3m", "cell": {"a": 4.308, "c": 11.274}, "sites": [["Sb", "6c", 0, 0, 0.2335]]}}, "measured": ["Measured at 299 K: a = 4.308 Å and c = 11.274 Å (Schiferl and Barrett, Journal of Applied Crystallography, 1969; COD 9009655). The relaxed volume is 4.7% larger. In the measured cell, the relaxed fractional coordinates put every atom within 0.03 Å of its measured place."], "notes_on_the_results": {"notes": ["Relaxed Sb: space group R-3m, 2 atoms in the primitive cell, 31.63 Å³ per atom, 6.39 g/cm³", "Neighbours: Sb has 6 Sb (3 at 2.92 and 3 at 3.45 Å) [octahedron, uneven bonds, angles 78 to 96°].", "The strongest bonds, judged by their lengths, form layers, and the shortest contact between those is Sb–Sb at 3.45 Å.", "Formation energy: −0.001 eV per atom, from rhombohedral Sb (space group R-3m).", "Magnetism: no moments survive from a start with parallel spins.", "Band gap (r²SCAN): none, as the valence and conduction bands overlap, by at least 0.35 eV. The density of states at the Fermi level, averaged over about 0.1 eV, is 0.05 per eV per atom."]}, "run_times": {"this_calculation": ["VASP, r²SCAN single point, 2 runs (2 atoms): 27 s (108 k-points, spin-polarised, light settings) and 62 s (800 k-points) on 4 vCPUs (AMD EPYC).", "The learned potential PET-OMat, finite-difference Hessian to precondition DFT's relaxation, 2 runs (2 atoms): 9 to 10 s each on 4 vCPUs (Intel Xeon).", "VASP, r²SCAN relaxation (2 atoms, 162 k-points, 4 steps): 1.9 min on 4 vCPUs (AMD EPYC).", "VASP, r²SCAN relaxation (2 atoms, 12×12×12 k-mesh, 4 steps): 2.4 min on 16 vCPUs (AMD EPYC).", "VASP, r²SCAN single point with band energies (2 atoms, 9×9×9 k-mesh, bands at 915 k-points): 8.3 min on 4 vCPUs (AMD EPYC).", "Together these used 86 vCPU-minutes."]}}